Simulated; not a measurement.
{"formula": "C8H6O2", "space_group": "P2_1/c", "property": "effective masses", "method": {"name": "r²SCAN+rVV10 without spin–orbit coupling or phonons, as the bare bands' conductivity masses, averaged over each edge's carriers at 300 K", "program": "The DFT code and BoltzTraP2 26.3.1"}, "notes": ["A carrier's mass is the harmonic mean over directions.", "The distance to the next band is the least at one k-point, among the states within 0.1 eV of the edge.", "A density-of-states mass gives the effective density of states at 300 K, and can lie under the conductivity mass where a band isn't parabolic.", "Values are capped at 50 mₑ. A heavier mass is only rough, and the interpolation's noise can make it far too light.", "The remaining notes are on the crystal's structure and ground state.", "In a crystal of molecules, the gap in r²SCAN+rVV10 was typically 35 to 45% narrower than by G₀W₀ in our tests."], "caution": "Some of these results are doubtful; see the notes after them.", "values": {"electron_mass_mₑ": 4.7, "electron_masses_by_direction_mₑ": {"at 6° from c": 3.6, "along b": 4.7, "at 6° from the normal to the bc plane": 6.6}, "electron_density_of_states_mass_mₑ": 3.6, "effective_density_of_conduction_states_at_300_K_per_cm3": 1.7e+20, "conduction_bottom_at": "Γ", "distance_to_the_next_conduction_band_eV": 0.0, "hole_mass_mₑ": 6.2, "hole_masses_by_direction_mₑ": {"along c": 3.2, "along b": 5.7, "normal to the bc plane": "over 50"}, "hole_density_of_states_mass_mₑ": 6.4, "effective_density_of_valence_states_at_300_K_per_cm3": 4.1e+20, "valence_top_at": "Γ", "distance_to_the_next_valence_band_eV": 0.0}, "structure": {"cell": {"a": 10.99, "b": 3.708, "c": 15.472, "beta": 109.13}, "sites": [["C", "4e", 0.0895, 0.2131, 0.4384], ["C", "4e", 0.1164, 0.1046, 0.361], ["C", "4e", 0.1811, 0.1633, 0.5242], ["C", "4e", 0.2343, 0.5606, 0.8689], ["C", "4e", 0.2642, 0.6797, 0.7876], ["C", "4e", 0.2982, 0.5057, 0.0328], ["C", "4e", 0.3244, 0.6204, 0.9549], ["C", "4e", 0.3909, 0.5638, 0.1247], ["H", "4e", -0.0024, 0.1627, 0.931], ["H", "4e", 0.0468, 0.1467, 0.2935], ["H", "4e", 0.1629, 0.2499, 0.5858], ["H", "4e", 0.357, 0.6782, 0.3022], ["H", "4e", 0.3715, 0.0874, 0.6803], ["H", "4e", 0.4146, 0.7556, 0.9613], ["O", "4e", 0.1937, 0.6322, 0.7092], ["O", "4e", 0.4843, 0.7385, 0.6406]], "relaxed_in": "r²SCAN+rVV10", "starting_structure": "a measured one from the Crystallography Open Database"}, "ground_state": {"method": "r²SCAN+rVV10", "program": "dft", "energy_above_hull_meV_per_atom": 256, "magnetic_order": "none"}, "notes_on_the_results": {"notes": ["Holes, whose edge lies at Γ: 3.22 mₑ along c, 5.73 along b and 430 normal to the bc plane, with a harmonic mean of 6.16. Their density-of-states mass, with all bands and valleys, is 6.40 mₑ. At the edge's own wavevector, the next band lies 0.17 eV lower. Among the states within 0.1 eV of the edge, that vertical distance falls to zero.", "A check of the slopes at some points suggests that the interpolation makes the holes about 7% too light.", "The remaining notes are on the crystal's structure and ground state.", "Its volume ends 7% smaller than in the measured structure from which it began. The calculation leaves out thermal and zero-point expansion."], "on_the_method": {"known_error": "We have no test on crystals of molecules or on bands as narrow as its electrons' and holes', whose masses depend strongly on the functional, and whose real carriers often hop as small polarons."}}, "run_times": {"this_property": ["r²SCAN+rVV10 single point with band energies, 6 runs (64 atoms, 18 k-points): from 12 s (bands at 1 k-point) to 77 s (bands at 320 k-points) on 16 vCPUs, summing to 3.6 min.", "BoltzTraP2, band interpolation and Boltzmann transport (64 atoms, 14 bands, 271 irreducible k-points): 5 s on 4 vCPUs (AMD EPYC).", "Together these used 58 vCPU-minutes."]}}